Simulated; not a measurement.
{"material": "amorphous Ga₂Ge₂O₇ on monolayer WSe₂", "family": "amorphous insulators on monolayer channels", "design": {"channel": "WSe2", "host": "Ga", "guest": "Ge", "share": 0.5, "nitrogen": 0}, "what": "one cell of amorphous Ga₂Ge₂O₇", "formula": "Ga22Ge22O77", "method": "Quenched from the melt with the learned potential PET-MAD, which also gave the vibrations, and relaxed with its cell in r²SCAN (our DFT code). The gap with vibrations is from one snapshot, so its difference from the gap at rest is noisy. A gap is at Γ. It passes over one filled level for every 20 anions, and up to as many empty ones that are spread over fewer than ten atoms. The optical permittivity is from r²SCAN in VASP.", "check_against_measurements": {"summary": "This method failed its check, against 20 barriers for holes by photoemission on MoS₂ and WS₂ of one or more layers. A change of insulator was 1.31 eV off (root mean square), where 0.5 was allowed and predicting no change gives 1.28. The values were 1.0 eV off, and the worst, one each of TiO₂ and ZnO, 2.5 eV. Three changes of channel on silica were 0.95 eV off, against 0.57. Six conduction edges by internal photoemission were from 0.4 eV too low to 1.4 eV too high. These figures are from before hydrogen was tethered to the anions in the melt. The channel's gap, which the barrier for electrons subtracts, is unchecked, as are the density, the permittivity and the bonds.", "properties": {}}, "caveats": ["By our own rule, a cell is partly crystallised if its cations' strongest Bragg peak is over half a perfect crystal's. Glassy ones have 0.15 to 0.4 of it, and some lie between.", "The hybrid's gaps of these glasses can miss those of real films by about 2 eV either way. Silica's is 9.9 eV against a measured 8.9 (Afanas'ev and Stesmans, 2000)."], "quench_ps": 14.7, "partly_crystallised": false, "density_g_cm3": 4.122, "optical_permittivity_zz": 2.869, "gap_ev": {"r2scan": 3.101, "hse06": 4.289, "dielectric_dependent_pbe0": 6.06, "dielectric_dependent_pbe0_with_vibrations": 5.795}, "cations": {"Ga": {"anions_around": 4.455, "median_bond_angstrom": 1.894}, "Ge": {"anions_around": 4.045, "median_bond_angstrom": 1.748}}, "largest_force_left_ev_angstrom": 0.031, "structure_from_learned_potential": {"lattice_angstrom": [[12.144, 0.0, 0.0], [0.0, 12.144, 0.0], [0.0, 0.0, 12.144]], "sites_fractional": [["O", 0.0758, 0.7856, 0.7311], ["Ga", 0.3704, 0.0766, 0.7645], ["O", 0.4224, 0.2186, 0.058], ["O", 0.9422, 0.616, 0.9166], ["Ga", 0.0848, 0.3863, 0.7084], ["O", 0.7989, 0.3813, 0.2404], ["Ga", 0.7923, 0.1555, 0.7018], ["O", 0.9162, 0.4784, 0.1034], ["O", 0.9435, 0.4023, 0.7587], ["Ga", 0.4816, 0.8355, 0.1445], ["O", 0.1727, 0.9139, 0.1049], ["O", 0.6373, 0.7119, 0.4017], ["O", 0.7237, 0.1406, 0.8342], ["O", 0.7425, 0.5178, 0.7516], ["O", 0.314, 0.5104, 0.1627], ["O", 0.1436, 0.0069, 0.7188], ["O", 0.0012, 0.6342, 0.5744], ["O", 0.8063, 0.2775, 0.0133], ["Ge", 0.4053, 0.1301, 0.4045], ["Ge", 0.397, 0.2924, 0.5982], ["O", 0.5046, 0.8814, 0.2829], ["O", 0.5638, 0.9142, 0.5088], ["O", 0.1186, 0.1172, 0.5319], ["O", 0.1674, 0.4959, 0.7672], ["O", 0.3393, 0.2328, 0.4793], ["Ga", 0.6748, 0.2297, 0.9601], ["Ge", 0.1237, 0.8938, 0.8126], ["O", 0.0958, 0.43, 0.5479], ["Ga", 0.2886, 0.2453, 0.9806], ["Ga", 0.8662, 0.3499, 0.3921], ["O", 0.0262, 0.929, 0.9134], ["Ge", 0.9619, 0.7458, 0.2063], ["O", 0.0241, 0.7741, 0.3331], ["Ga", 0.7802, 0.5467, 0.222], ["Ge", 0.6226, 0.629, 0.037], ["O", 0.4535, 0.5785, 0.3443], ["O", 0.6907, 0.6703, 0.9095], ["Ge", 0.3707, 0.4771, 0.2885], ["O", 0.1503, 0.8771, 0.4981], ["Ge", 0.0414, 0.9421, 0.0576], ["O", 0.4735, 0.5924, 0.5531], ["O", 0.3939, 0.1433, 0.2621], ["O", 0.4905, 0.0207, 0.838], ["Ge", 0.353, 0.6743, 0.5593], ["O", 0.8465, 0.7276, 0.728], ["Ge", 0.0844, 0.1818, 0.1585], ["O", 0.4845, 0.7608, 0.8903], ["Ga", 0.2866, 0.8714, 0.0207], ["O", 0.416, 0.9492, 0.0605], ["Ga", 0.5903, 0.5681, 0.6647], ["Ge", 0.6135, 0.7725, 0.826], ["O", 0.5467, 0.1426, 0.4365], ["O", 0.3156, 0.1151, 0.9073], ["O", 0.922, 0.0971, 0.6864], ["O", 0.7143, 0.9445, 0.369], ["Ge", 0.2351, 0.4633, 0.5054], ["Ga", 0.639, 0.0213, 0.8687], ["O", 0.9277, 0.8462, 0.544], ["O", 0.6961, 0.1205, 0.5854], ["O", 0.4002, 0.2132, 0.7144], ["O", 0.8379, 0.681, 0.2337], ["O", 0.5271, 0.3449, 0.5729], ["O", 0.3005, 0.6083, 0.9231], ["Ga", 0.822, 0.6256, 0.8326], ["Ge", 0.8233, 0.4187, 0.6855], ["O", 0.6157, 0.2464, 0.1917], ["O", 0.7447, 0.3003, 0.6678], ["O", 0.2381, 0.605, 0.5055], ["Ge", 0.981, 0.5171, 0.5012], ["O", 0.1212, 0.4795, 0.9995], ["O", 0.4854, 0.5327, 0.7818], ["Ga", 0.6541, 0.0363, 0.4701], ["Ge", 0.0068, 0.563, 0.0302], ["Ga", 0.4165, 0.9135, 0.5319], ["O", 0.3268, 0.7109, 0.6943], ["O", 0.6928, 0.8882, 0.8433], ["O", 0.5796, 0.3299, 0.9098], ["O", 0.5976, 0.7464, 0.1111], ["O", 0.0509, 0.6618, 0.1252], ["O", 0.7178, 0.3041, 0.4166], ["O", 0.661, 0.5257, 0.5373], ["Ga", 0.2102, 0.9953, 0.5633], ["Ge", 0.2195, 0.4892, 0.8964], ["O", 0.9443, 0.2306, 0.4342], ["Ga", 0.647, 0.264, 0.5444], ["Ge", 0.0216, 0.8747, 0.4364], ["O", 0.1813, 0.2497, 0.08], ["O", 0.8699, 0.4346, 0.5485], ["O", 0.2635, 0.4237, 0.3702], ["Ge", 0.8735, 0.3406, 0.1179], ["O", 0.0128, 0.0798, 0.0878], ["O", 0.6021, 0.7164, 0.6972], ["O", 0.6074, 0.0953, 0.0037], ["O", 0.1295, 0.1531, 0.2938], ["O", 0.7054, 0.53, 0.0913], ["O", 0.9491, 0.4822, 0.3666], ["O", 0.4972, 0.5524, 0.0116], ["O", 0.3089, 0.4059, 0.6131], ["Ga", 0.3999, 0.664, 0.8113], ["Ga", 0.3626, 0.6114, 0.0671], ["Ga", 0.4844, 0.4364, 0.9004], ["Ge", 0.473, 0.2389, 0.1912], ["O", 0.3418, 0.9798, 0.6489], ["O", 0.3354, 0.0108, 0.4425], ["O", 0.978, 0.275, 0.188], ["O", 0.4665, 0.366, 0.2683], ["O", 0.1337, 0.251, 0.7355], ["O", 0.6576, 0.5093, 0.3174], ["O", 0.3762, 0.785, 0.4762], ["Ga", 0.0614, 0.1345, 0.6842], ["Ga", 0.4532, 0.0749, 0.9845], ["O", 0.9792, 0.0017, 0.3812], ["O", 0.9411, 0.8642, 0.126], ["Ga", 0.6459, 0.3579, 0.2906], ["Ge", 0.6068, 0.8469, 0.3764], ["Ge", 0.0401, 0.1299, 0.4063], ["Ge", 0.5781, 0.5819, 0.4298], ["O", 0.3258, 0.386, 0.9214], ["Ge", 0.9608, 0.7543, 0.6495], ["O", 0.3548, 0.7551, 0.1021], ["O", 0.2496, 0.8622, 0.8755]]}, "structure_after_r2scan": {"lattice_angstrom": [[12.076, -0.09, -0.102], [-0.09, 12.341, 0.024], [-0.102, 0.024, 11.797]], "sites_fractional": [["O", 0.0792, 0.7951, 0.7247], ["Ga", 0.3458, 0.048, 0.764], ["O", 0.4175, 0.2221, 0.0445], ["O", 0.9426, 0.6197, 0.9211], ["Ga", 0.0789, 0.3946, 0.7135], ["O", 0.8003, 0.3764, 0.243], ["Ga", 0.8022, 0.1592, 0.7121], ["O", 0.925, 0.4814, 0.1163], ["O", 0.9386, 0.4188, 0.7598], ["Ga", 0.4866, 0.838, 0.1454], ["O", 0.171, 0.9133, 0.1074], ["O", 0.6378, 0.7017, 0.4112], ["O", 0.7254, 0.1441, 0.8423], ["O", 0.7359, 0.5182, 0.7562], ["O", 0.3129, 0.5075, 0.1544], ["O", 0.1592, 0.0218, 0.7288], ["O", 0.0057, 0.6408, 0.5692], ["O", 0.8098, 0.2891, 0.0067], ["Ge", 0.4243, 0.1217, 0.3922], ["Ge", 0.382, 0.2669, 0.5872], ["O", 0.5119, 0.8792, 0.289], ["O", 0.5613, 0.903, 0.5172], ["O", 0.1237, 0.1364, 0.5364], ["O", 0.1707, 0.503, 0.7622], ["O", 0.3663, 0.2404, 0.4413], ["Ga", 0.6725, 0.2332, 0.9704], ["Ge", 0.127, 0.9011, 0.8092], ["O", 0.0873, 0.4325, 0.545], ["Ga", 0.2798, 0.2453, 0.9662], ["Ga", 0.8547, 0.353, 0.4004], ["O", 0.0263, 0.9335, 0.9073], ["Ge", 0.9638, 0.7542, 0.2057], ["O", 0.0303, 0.7977, 0.3297], ["Ga", 0.8004, 0.5461, 0.2342], ["Ge", 0.6318, 0.6313, 0.0461], ["O", 0.4541, 0.5635, 0.3397], ["O", 0.6949, 0.6776, 0.9144], ["Ge", 0.3665, 0.4654, 0.2827], ["O", 0.1481, 0.9063, 0.4972], ["Ge", 0.0407, 0.9453, 0.0554], ["O", 0.4715, 0.5911, 0.5525], ["O", 0.4246, 0.1257, 0.245], ["O", 0.4851, 0.0335, 0.8305], ["Ge", 0.3503, 0.6689, 0.5516], ["O", 0.8475, 0.7238, 0.7238], ["Ge", 0.0856, 0.1838, 0.1575], ["O", 0.4847, 0.7622, 0.8906], ["Ga", 0.2866, 0.8711, 0.0259], ["O", 0.4185, 0.9491, 0.0595], ["Ga", 0.5877, 0.5662, 0.6712], ["Ge", 0.6143, 0.7755, 0.8271], ["O", 0.5625, 0.1278, 0.4414], ["O", 0.3057, 0.112, 0.9039], ["O", 0.934, 0.1073, 0.6948], ["O", 0.7248, 0.9266, 0.3865], ["Ge", 0.2294, 0.4539, 0.5006], ["Ga", 0.6344, 0.0277, 0.8684], ["O", 0.9245, 0.8502, 0.5409], ["O", 0.706, 0.1114, 0.5961], ["O", 0.3233, 0.1554, 0.6545], ["O", 0.8425, 0.6864, 0.2387], ["O", 0.519, 0.2945, 0.6211], ["O", 0.3031, 0.6105, 0.9251], ["Ga", 0.821, 0.6262, 0.8344], ["Ge", 0.8146, 0.422, 0.6852], ["O", 0.6206, 0.2614, 0.1691], ["O", 0.7494, 0.2973, 0.6658], ["O", 0.2376, 0.5928, 0.4981], ["Ge", 0.9765, 0.5249, 0.4978], ["O", 0.1205, 0.4829, 0.9998], ["O", 0.4826, 0.5337, 0.7864], ["Ga", 0.6641, 0.0187, 0.4861], ["Ge", 0.011, 0.5674, 0.0365], ["Ga", 0.4101, 0.8995, 0.5252], ["O", 0.3234, 0.7057, 0.6892], ["O", 0.6858, 0.8959, 0.8408], ["O", 0.5804, 0.333, 0.9112], ["O", 0.6, 0.7463, 0.1186], ["O", 0.0554, 0.6684, 0.1309], ["O", 0.7049, 0.3042, 0.4195], ["O", 0.6472, 0.5043, 0.5447], ["Ga", 0.2242, 0.0191, 0.5597], ["Ge", 0.2213, 0.4925, 0.8971], ["O", 0.946, 0.2458, 0.4414], ["Ga", 0.6396, 0.2457, 0.5482], ["Ge", 0.0183, 0.8944, 0.4364], ["O", 0.1842, 0.251, 0.0792], ["O", 0.8619, 0.4449, 0.5452], ["O", 0.2541, 0.4155, 0.3611], ["Ge", 0.878, 0.3448, 0.1191], ["O", 0.0145, 0.0808, 0.0857], ["O", 0.6037, 0.7135, 0.6973], ["O", 0.6019, 0.0984, 0.0076], ["O", 0.1298, 0.1567, 0.298], ["O", 0.7189, 0.5357, 0.0975], ["O", 0.9347, 0.4926, 0.36], ["O", 0.5041, 0.554, 0.0199], ["O", 0.302, 0.3836, 0.6048], ["Ga", 0.4005, 0.6642, 0.8098], ["Ga", 0.3705, 0.6156, 0.0713], ["Ga", 0.4858, 0.4379, 0.907], ["Ge", 0.4784, 0.2393, 0.1768], ["O", 0.3356, 0.9447, 0.6492], ["O", 0.344, 0.0146, 0.442], ["O", 0.9807, 0.2745, 0.1876], ["O", 0.4652, 0.3588, 0.2612], ["O", 0.1283, 0.2662, 0.7619], ["O", 0.6644, 0.5088, 0.3193], ["O", 0.3699, 0.7752, 0.4599], ["Ga", 0.0747, 0.1463, 0.6944], ["Ga", 0.4469, 0.0772, 0.9818], ["O", 0.9659, 0.0201, 0.39], ["O", 0.9367, 0.8652, 0.1163], ["Ga", 0.6454, 0.3629, 0.2837], ["Ge", 0.6111, 0.8356, 0.3864], ["Ge", 0.0366, 0.1435, 0.4115], ["Ge", 0.577, 0.5722, 0.4308], ["O", 0.3244, 0.3877, 0.9172], ["Ge", 0.9611, 0.7572, 0.6453], ["O", 0.3571, 0.7563, 0.107], ["O", 0.2549, 0.8721, 0.8738]]}, "run_times": ["r²SCAN and HSE06 on the channel in our DFT code, 2 runs (3 to 12 atoms): 24 to 45 s each on 16 vCPUs (AMD EPYC, Intel Xeon).", "melt, quench and vibrations of the glass with PET-MAD, 6 runs (121 atoms): 2,580 to 3,208 s each on 4 vCPUs (AMD EPYC).", "r²SCAN relaxation of the glass in our DFT code, 6 runs (121 atoms): 182 to 1,149 s each on 16 vCPUs (AMD EPYC, Intel Xeon).", "levels of the glass in our DFT code, once with HSE06 and twice with dielectric-dependent PBE0, 6 runs (121 atoms): 630 to 1,525 s each on 16 vCPUs (AMD EPYC, Intel Xeon).", "melt and quench of the film with PET-MAD, 16 runs (155 atoms): 2,557 to 3,363 s each on 4 vCPUs (AMD EPYC).", "relaxation of the sheet on the film with PET-MAD and D3, 16 runs (191 atoms): 334 to 988 s each on 4 vCPUs (AMD EPYC).", "r²SCAN+rVV10 relaxation of the stack in our DFT code, 16 runs (191 atoms): 135 to 217 s each on 16 vCPUs (AMD EPYC, Intel Xeon)."]}